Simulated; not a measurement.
{"formula": "Sc4Ru2ZnGa", "space_group": "R-3m", "property": "Bader charges", "method": {"name": "r²SCAN, with Bader's analysis of the density", "program": "our DFT code", "known_error": "In our tests on over 100 crystals, our DFT code's and VASP's mean charges of an element differed by 0.01 e in the median, and by about 0.3 e at most, in perchlorates, where our DFT code's match a calculation with all the electrons."}, "notes": ["A Bader charge is not an oxidation state: in a salt it's usually smaller, and in an alloy it also counts how the atoms share the space.", "Our own script averages the atoms' charges, and gives any maximum of the density on a bond between two like atoms of a non-metal or metalloid to those atoms.", "Electrons between the atoms, as in an electride, count as an atom's unless the density has a maximum there."], "values": {"mean_charges_e": {"Sc": 1.49, "Ru": -1.94, "Zn": -0.92, "Ga": -1.16}, "mean_basin_volumes_Å3": {"Sc": 10.8, "Ru": 26.8, "Zn": 19.6, "Ga": 21.9}}, "structure": {"cell": {"a": 4.607, "c": 22.577}, "sites": [["Sc", "6c", 0, 0, 0.1239], ["Sc", "6c", 0, 0, 0.374], ["Ru", "6c", 0, 0, 0.2495], ["Zn", "3a", 0, 0, 0], ["Ga", "3b", 0, 0, 0.5]], "relaxed_in": "r²SCAN", "starting_structure": "a calculated one from the Alexandria database"}, "ground_state": {"method": "r²SCAN", "program": "our DFT code", "energy_above_hull_meV_per_atom": 53, "magnetic_order": "none"}, "run_times": {"this_property": ["Our DFT code, r²SCAN single point with Bader charges (8 atoms, 864 k-points): 20 s on 4 vCPUs (AMD EPYC)."]}}